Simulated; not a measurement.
{"formula": "ScNiIn", "space_group": "Pmma", "property": "plasma frequency and Fermi velocity", "method": {"name": "r²SCAN", "program": "The DFT code and BoltzTraP2 26.3.1", "known_error": "In our tests on 28 metals, its plasma frequencies missed the measured ones by 13% in the median and were mostly too high, most of all in the magnets Fe and FeSn, at 1.7 and 2.6 times the measured."}, "notes": ["BoltzTraP2 interpolated the bands from 2055 irreducible k-points. The sums over the Fermi surface are at 300 K, without spin–orbit coupling. The plasma frequency is Drude's, unscreened. All electrons are taken to have one mean free path λ, which isn't calculated. Correlations that make electrons heavier are left out."], "structure": {"cell": {"a": 12.767, "b": 3.376, "c": 7.423}, "sites": [["Sc", "2e", 0.25, 0, 0.1677], ["Sc", "4i", 0.0474, 0, 0.7929], ["Ni", "2e", 0.25, 0, 0.5601], ["Ni", "4j", 0.0911, 0.5, 0.0671], ["In", "2f", 0.25, 0.5, 0.8272], ["In", "4j", 0.1122, 0.5, 0.4323]], "relaxed_in": "r²SCAN", "starting_structure": "a calculated one from the Alexandria database"}, "values": {"plasma_frequency_eV": 3.12, "rms_fermi_velocity_1e5_m_per_s": 2.93, "resistivity_times_mean_free_path_1e-16_ohm_m2": 16.8, "lowest_plasma_frequency_eV": 2.25, "highest_plasma_frequency_eV": 4.34, "resistivity_times_mean_free_path_along_best_axis_1e-16_ohm_m2": 9.18, "resistivity_times_mean_free_path_along_worst_axis_1e-16_ohm_m2": 31.3}, "ground_state": {"method": "r²SCAN", "program": "dft", "energy_above_hull_meV_per_atom": 0, "magnetic_order": "none"}, "notes_on_the_results": {"notes": ["The plasma frequency is 4.34 eV along b, 2.31 along a and 2.25 along c, with a root mean square of 3.12.", "The resistivity times λ is 9.18 × 10⁻¹⁶ Ω m² along b, 26.6 along a and 31.3 along c, with a harmonic mean of 16.8."]}, "run_times": {"this_property": ["r²SCAN single point with band energies, 11 runs (18 atoms, 144 k-points): from 30 s (bands at 54 k-points) to 3.4 min (bands at 685 k-points) on 16 vCPUs, summing to 21 min.", "BoltzTraP2, band interpolation and Boltzmann transport, 5 runs (18 atoms, 11 bands): from 3 s (54 irreducible k-points) to 27 s (2,055 irreducible k-points) on 4 vCPUs (Intel Xeon), summing to 45 s.", "Together these used 5.6 vCPU-hours."]}}